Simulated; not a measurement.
{"material": "Ni3Ge", "space_group": "Pm-3m (221)", "method": "Plane-wave PAW DFT in our DFT code, on a perfect, fully ordered crystal, which may really be disordered, or stable only at another pressure or temperature. The main method, r²SCAN, relaxed it at 0 K within its space group, and searched its primitive cell for a lower electronic or magnetic state. Its Fermi surface is in r²SCAN, PBEsol, LAK (the meta-GGA of Lebeda, Aschebrock and Kümmel), HSE06 and r²SCAN with spin–orbit coupling, all from that structure and any moments, with no further search. Spin–orbit coupling is left out unless it's named. The interpolated bands were cut into sheets at a row of energies, for a thermal mean at 295 K, and Chambers's formula was summed over the electrons' semiclassical orbits on them, without magnetic breakdown. Except in any section on phonons, the scattering isn't calculated. Every state is assumed to have either the same mean free path λ or the same relaxation time, whose size then cancels from the weak-field Hall coefficient.", "definitions": "The Hall tensor R is that of E = (R B) × J, and is negative for electrons. Its mean is a third of its trace. The Hall density is 1/|eR|, from that mean, and counts the carriers only for a single round pocket. ρλ is the resistivity times an equal path, and its mean is that of the mean conductivity. The Hall mobility is the size of the mean R over the mean resistivity, so in an anisotropic metal it mixes directions. It's left out where the anisotropy is extreme, or puts it above the mobility for every choice of axes. The ballistic conductance is per area of the named plane. x lies along a, y in the plane of a and b, and z at right angles to both.", "tests": "Our tests, as shares of a Hall tensor's largest component (or of 0.5e-10 m³/C, if that is more), for assumed scattering: in the main method, finer meshes and sheets moved about 4,000 metals' tensors at 0 K by a median 0.3%, about one in 100 by over 10%, and the worst by 56%. Our own sum over the triangles stands in for the orbits where the usual sheets failed, where ρλ differs over tenfold between directions, or where the tensors at 0 and 295 K lie very far apart. In PBEsol, VASP with BoltzTraP2 repeated 131 cells of up to 8 atoms within a median 2.5% for equal paths and 5% for equal times, though a tenth were over about 20% off, and the worst 73%. The finer settings moved the mean transverse magnetoresistance at 100 T nm by a median 0.3% of itself and up to 20%, where it's over 0.001%. HSE06's k-mesh is twice as coarse as the others', and neither it nor the phonons' meshes were tested.", "lab_check": "Our Hall coefficients missed their lab check, which was fixed beforehand for equal paths. In 15 nonmagnetic compounds at room temperature, two of them silicides and none an aluminide, the main method's differed from the measured ones by a median 59%, with one sign wrong, and 5 of 14 elements' signs were wrong too. For equal times the compounds' differed by 57%, with no sign wrong. With the phonons' own scattering they differed by 39%, with no sign wrong, in the 14 that gave a value. Most of the measurements are of films or were read off figures, and three doubtful ones were left out. Other studies of three of our worst misses, which we looked for only afterwards, differ from those used by up to tenfold and lie nearer to ours, so these figures may overstate our errors up to twofold.", "series": ["The Ge–Ni system: Hall coefficients", "Crystals in Pm-3m with 3 Ni and 1 X in the primitive cell: Hall coefficients"], "doubts": ["Some of these results are doubtful; see the notes after them."], "with_the_phonons'_scattering": {"method": "The linearised Boltzmann equation was solved at 295 K, at each functional's own 0 K lattice and without spin–orbit coupling, with harmonic phonons and their couplings from density-functional perturbation theory. It leaves out thermal expansion, anharmonicity, defects and all other scattering. The mean free path is ρλ over the resistivity, averaged over three axes.", "by_method": {"r²SCAN": {"Hall_coefficient_1e-10_m3_C": -10.9, "resistivity_uohm_cm": 36.3, "mean_free_path_nm": 6.98, "Hall_mobility_cm2_V_s": 30.0, "cell_lengths_A": [3.532, 3.532, 3.532]}, "PBEsol": {"Hall_coefficient_1e-10_m3_C": -13.5, "resistivity_uohm_cm": 35.1, "mean_free_path_nm": 7.89, "Hall_mobility_cm2_V_s": 39.0, "cell_lengths_A": [3.525, 3.525, 3.525]}, "RPBE": {"Hall_coefficient_1e-10_m3_C": -17.7, "resistivity_uohm_cm": 41.2, "mean_free_path_nm": 7.14, "Hall_mobility_cm2_V_s": 43.0, "cell_lengths_A": [3.609, 3.609, 3.609]}}, "the_resistivity's_lab_check": "This method missed its lab check. At room temperature the main method differed from the measured phonon-limited resistivities of 10 compounds by a factor of 1.6 on average (7 too low). Studies of one compound can differ by 70%. It differed from 16 less certain values, most of which include defects' resistance, by a factor of 1.9 on average (15 too low)."}, "Hall_coefficient_at_295_K_for_assumed_scattering_1e-10_m3_C": {"r²SCAN": {"equal_mean_free_paths": 0.9, "equal_relaxation_times": -8.86}, "PBEsol": {"equal_mean_free_paths": 1.13, "equal_relaxation_times": -10.2}, "LAK": {"equal_mean_free_paths": 0.534, "equal_relaxation_times": -7.35}, "HSE06": {"equal_mean_free_paths": 1.11, "equal_relaxation_times": -18.1}, "r²SCAN with spin–orbit coupling": {"equal_mean_free_paths": 0.898, "equal_relaxation_times": -8.84}}, "its_mean_for_equal_paths": {"sign": "All 5 methods with a value have it positive, though they share that assumption.", "range_across_methods_1e-10_m3_C": 0.596, "as_percent_of_their_mean_size": 65.0, "equal_times_give_the_opposite_sign_in": ["r²SCAN", "PBEsol", "LAK", "HSE06", "r²SCAN with spin–orbit coupling"]}, "by_band_in_r²SCAN_for_equal_paths": {"about": "The bands near the Fermi level, upwards in energy, but for those with next to no part. Two that a screw axis sticks together on a face of the zone count as one.", "bands": [{"percent_of_the_conductivity": 54.3, "part_of_the_mean_Hall_coefficient_1e-10_m3_C": 6.49}, {"percent_of_the_conductivity": 24.5, "part_of_the_mean_Hall_coefficient_1e-10_m3_C": -2.89}, {"percent_of_the_conductivity": 21.2, "part_of_the_mean_Hall_coefficient_1e-10_m3_C": -2.7}]}, "magnetoresistance": {"about": "The rise of the resistivity in a field, in % and to no finer than 0.001, for equal paths. It depends only on the field times the path. A mean is over fields and currents along x, y and z. These values have no lab check.", "transverse_mean": {"r²SCAN": {"100 T nm": 0.79, "1000 T nm": 33.0}, "PBEsol": {"100 T nm": 0.85, "1000 T nm": 35.0}, "LAK": {"100 T nm": 0.7, "1000 T nm": 30.0}, "HSE06": {"100 T nm": 1.1, "1000 T nm": 41.0}, "r²SCAN with spin–orbit coupling": {"100 T nm": 0.74, "1000 T nm": 33.0}}, "longitudinal_mean": {"r²SCAN": {"100 T nm": 0.12, "1000 T nm": 2.1}, "PBEsol": {"100 T nm": 0.12, "1000 T nm": 2.3}, "LAK": {"100 T nm": 0.11, "1000 T nm": 2.1}, "HSE06": {"100 T nm": 0.25, "1000 T nm": 3.8}, "r²SCAN with spin–orbit coupling": {"100 T nm": 0.12, "1000 T nm": 2.5}}}, "Fermi_surface": {"r²SCAN": {"rho_lambda_1e-16_ohm_m2": 25.4, "mean_speed_1e5_m_s": 1.87, "ballistic_conductance_1e15_S_m2": {"(001)": 0.27, "(110)": 0.301, "(111)": 0.303}}, "PBEsol": {"rho_lambda_1e-16_ohm_m2": 28.0, "mean_speed_1e5_m_s": 1.76, "ballistic_conductance_1e15_S_m2": {"(001)": 0.244, "(110)": 0.273, "(111)": 0.276}}, "LAK": {"rho_lambda_1e-16_ohm_m2": 22.8, "mean_speed_1e5_m_s": 1.93, "ballistic_conductance_1e15_S_m2": {"(001)": 0.301, "(110)": 0.334, "(111)": 0.336}}, "HSE06": {"rho_lambda_1e-16_ohm_m2": 35.0, "mean_speed_1e5_m_s": 2.3, "ballistic_conductance_1e15_S_m2": {"(001)": 0.206, "(110)": 0.217, "(111)": 0.215}}, "r²SCAN with spin–orbit coupling": {"rho_lambda_1e-16_ohm_m2": 25.9, "mean_speed_1e5_m_s": 1.82, "ballistic_conductance_1e15_S_m2": {"(001)": 0.264, "(110)": 0.295, "(111)": 0.297}}}, "at_0_K": {"Hall_coefficient_1e-10_m3_C": {"r²SCAN": {"equal_mean_free_paths": 1.8, "equal_relaxation_times": -7.74}}, "largest_change_of_a_component_with_finer_meshes_and_sheets_in_r²SCAN": {"equal_mean_free_paths": {"1e-10_m3_C": 0.001, "percent_of_the_largest_component": 0.1}, "equal_relaxation_times": {"1e-10_m3_C": 0.005, "percent_of_the_largest_component": 0.1}}}, "copper_calculated_likewise": {"Hall_coefficient_at_295_K_1e-10_m3_C": {"with_the_phonons'_scattering": {"r²SCAN": -0.399, "PBEsol": -0.389, "RPBE": -0.477}, "equal_mean_free_paths": {"r²SCAN": -0.357, "PBEsol": -0.358, "LAK": -0.35, "HSE06": -0.375}, "equal_relaxation_times": {"r²SCAN": -0.452, "PBEsol": -0.453, "LAK": -0.444, "HSE06": -0.472}}, "transverse_magnetoresistance_at_100_T_nm_percent": {"r²SCAN": 0.027, "PBEsol": 0.027, "LAK": 0.027, "HSE06": 0.028}}, "structure_in_r²SCAN": {"conventional_cell": {"lengths_A": [3.532, 3.532, 3.532], "angles_deg": [90.0, 90.0, 90.0]}, "primitive_vectors_A": [[3.532, 0.0, 0.0], [0.0, 3.532, 0.0], [0.0, 0.0, 3.532]], "fractional_sites": [["Ni", 0.0, 0.5, 0.5], ["Ni", 0.5, 0.0, 0.5], ["Ni", 0.5, 0.5, 0.0], ["Ge", 0.0, 0.0, 0.0]]}, "notes_on_the_results": {"doubts": ["In HSE06 the program warned of a possible lower state, with a gap or unpaired spins, though true metals can get that warning too. None was searched for.", "The mean Hall coefficient's sign depends on the scattering: r²SCAN's for equal paths is the opposite of that for equal times and the phonons' own scattering in r²SCAN, PBEsol and RPBE, and so may be wrong.", "In r²SCAN its bands' parts of the mean Hall coefficient for equal paths nearly cancel, so unequal scattering could change even its sign."]}, "run_times": ["r²SCAN relaxation of the crystal, with a search for lower electronic states, in our DFT code (4 atoms): 51 s on 32 vCPUs (AMD EPYC).", "r²SCAN Fermi sheets at 295 K, with their orbits in a magnetic field, in our DFT code (4 atoms): 41 s on 16 vCPUs (AMD EPYC).", "r²SCAN Fermi sheets at 0 K, with their orbits in a magnetic field, in our DFT code, 2 runs (4 atoms): 13 to 18 s each on 16 vCPUs (AMD EPYC, Intel Xeon).", "PBEsol Fermi sheets at 295 K, with their orbits in a magnetic field, in our DFT code (4 atoms): 25 s on 16 vCPUs (Intel Xeon).", "LAK Fermi sheets at 295 K, with their orbits in a magnetic field, in our DFT code (4 atoms): 51 s on 16 vCPUs (AMD EPYC 9755).", "HSE06 Fermi sheets at 295 K, with their orbits in a magnetic field, in our DFT code (4 atoms): 33 s on 16 vCPUs (AMD EPYC 9R45).", "r²SCAN with spin–orbit coupling Fermi sheets at 295 K, with their orbits in a magnetic field, in our DFT code (4 atoms): 36 s on 16 vCPUs (AMD EPYC).", "r²SCAN phonons and their Hall coefficient, in our DFT code (4 atoms): 367 s on 32 vCPUs (AMD EPYC).", "PBEsol relaxation of the crystal, with a search for lower electronic states, in our DFT code (4 atoms): 19 s on 32 vCPUs (Intel Xeon).", "PBEsol phonons and their Hall coefficient, in our DFT code (4 atoms): 347 s on 32 vCPUs (AMD EPYC).", "RPBE relaxation of the crystal, with a search for lower electronic states, in our DFT code (4 atoms): 17 s on 32 vCPUs (AMD EPYC).", "RPBE phonons and their Hall coefficient, in our DFT code (4 atoms): 511 s on 32 vCPUs (Intel Xeon)."]}